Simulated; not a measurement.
{"formula": "NbSi2", "space_group": "P6_222", "property": "surface energy and work function", "of": {"face": "(0 0 0 1)", "termination": "NbSi2, with NbSi2 at 2.19 Å beneath it as cut"}, "method": {"name": "r²SCAN on a slab", "program": "dft", "known_error": "In our r²SCAN tests, work functions were 0.2 eV too low on average and up to 0.7 (37 faces of 16 crystals), and five elements' mean surface energies within 21% of measurement; compounds' are untested."}, "notes": ["The surface stress is rough: in our test on one face of a metal, it went from 0.8 to 1.9 N/m with the mesh and the thickness.", "The cut breaks 20.1 Nb–Si (2.61 Å), 10.0 Nb–Nb (3.25 Å) and 10.0 Si–Si (2.56 Å) bonds per nm², for the two new faces together.", "The slab is bare and stoichiometric. A learned potential (PET-OMat) chose its cut and starting positions, from which r²SCAN relaxed it. A reconstruction may have been missed, and no other thickness was tried."], "structure": {"cell": {"a": 4.796, "c": 6.579}, "sites": [["Nb", "3c", 0.5, 0, 0], ["Si", "6i", 0.1584, 0.3168, 0]], "relaxed_in": "r²SCAN", "starting_structure": "a measured one from the Crystallography Open Database", "slab": {"atoms": 18, "thickness_A": 13.2, "surface_cell": {"a": 4.8, "b": 4.8, "gamma": 120.0}}}, "values": {"surface_energy_J_per_m2": 2.39, "work_function_eV": 4.03, "tensile_surface_stress_averaged_over_directions_N_per_m": 3.7, "outer_atoms_move_out_from_slab_middle_A": {"Nb": -0.04, "Si": 0.03}}, "measured": ["Measured on NbSi2 (P6222): work function 4.34 eV.", "Measured on NbSi2 (P6222): work function 4.2 eV.", "Measured on NbSi2 (P6222): work function 4.18 eV (298 K)."], "ground_state": {"method": "r²SCAN", "program": "dft", "energy_above_hull_meV_per_atom": 0, "magnetic_order": "none"}, "run_times": {"this_property": ["The learned potential PET-OMat, first guess at the structure, which DFT may not use (9 atoms): 15 s on 4 vCPUs (Intel Xeon).", "The learned potential PET-OMat, screening and relaxations of candidate slabs, 4 runs (at most 112 atoms): from 29 s (1 face) to 3.2 min (14 faces) on 16 vCPUs (AMD EPYC), summing to 5.0 min.", "r²SCAN relaxation in a fixed cell, 5 runs (cell with vacuum): from 80 s (18 atoms, 64 k-points, 7 steps) to 9.0 min (54 atoms, 24 k-points, 5 steps) on 16 vCPUs, summing to 18 min.", "r²SCAN single point, 6 runs: from 23 s (18 atoms, 144 k-points, cell with vacuum) to 1.9 min (54 atoms, 60 k-points, cell with vacuum) on 16 vCPUs, summing to 6.4 min.", "r²SCAN single point, 3 runs (9 atoms): from 26 s (1,440 k-points) to 2.6 min (1,596 k-points) on 4 vCPUs, summing to 4.2 min.", "Together these used 8.3 vCPU-hours.", "These runs were for 5 cuts of its faces together."]}}